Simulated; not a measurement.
{"formula": "ZrS", "space_group": "P4/nmm", "property": "band gap", "method": {"name": "HSE06, without phonons or spin–orbit coupling", "program": "dft", "known_error": "In our tests HSE06 closed several narrow gaps, of up to 0.3 eV, and an optical one of 0.75 eV. A zero can also be false where the real crystal has a lower symmetry."}, "notes": ["The calculation keeps the crystal's symmetry, so it could miss a gap that needs orbitals or charges to order, or atoms to pair."], "structure": {"origin_choice": 2, "cell": {"a": 3.602, "c": 5.552}, "sites": [["Zr", "2c", 0.25, 0.25, 0.1861], ["S", "2c", 0.25, 0.25, 0.7036]], "relaxed_in": "r²SCAN", "starting_structure": "a calculated one from the Materials Project"}, "values": {"band_gap_eV": 0.0}, "measured": ["Measured on ZrS (NaCl type, Fm-3m): band gap 0 eV (a metal, no gap)."], "ground_state": {"method": "r²SCAN", "program": "dft", "energy_above_hull_meV_per_atom": 197, "band_gap_eV": 0.0, "magnetic_order": "none"}, "notes_on_the_results": {"notes": ["The remaining notes are on the crystal's structure and ground state.", "The crystal lies 197 meV per atom above another structure of this formula, one built by analogy with a form of HfS, in space group P-6m2."]}, "run_times": {"this_property": ["HSE06 single point with band energies (4 atoms, 216 k-points, bands at 9 k-points): 89 s on 16 vCPUs (AMD EPYC)."]}}